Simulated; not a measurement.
{"formula": "Li2Sr6Cr2ON8", "space_group": "P-1", "property": "effective masses", "method": {"name": "r²SCAN without spin–orbit coupling or phonons, as the bare bands' conductivity masses, averaged over each edge's carriers at 300 K", "program": "The DFT code and BoltzTraP2 26.3.1", "known_error": "In our tests against HSE06 with spin–orbit coupling, r²SCAN's mean masses were 8% off for the electrons of 12 semiconductors and 13% off for the holes of nine, which were mostly too light."}, "notes": ["A carrier's mass is the harmonic mean over directions.", "The distance to the next band is the least at one k-point, among the states within 0.1 eV of the edge.", "Coordinates of k are in the reciprocal axes of the conventional cell.", "The remaining notes are on the crystal's structure and ground state.", "The gap in r²SCAN is typically 20 to 30% too narrow, by our tests."], "structure": {"cell": {"a": 6.146, "b": 6.823, "c": 7.523, "alpha": 82.3, "beta": 75.16, "gamma": 70.02}, "sites": [["Li", "2i", 0.2746, 0.9906, 0.0912], ["Sr", "2i", 0.2008, 0.6886, 0.4665], ["Sr", "2i", 0.206, 0.6357, 0.929], ["Sr", "2i", 0.299, 0.1197, 0.6986], ["Cr", "2i", 0.2878, 0.2875, 0.2505], ["O", "1a", 0, 0, 0], ["N", "2i", 0.0348, 0.5096, 0.2656], ["N", "2i", 0.214, 0.0696, 0.3562], ["N", "2i", 0.4217, 0.2444, 0.0208], ["N", "2i", 0.4859, 0.3191, 0.3647]], "relaxed_in": "r²SCAN", "starting_structure": "a measured one from the Crystallography Open Database"}, "values": {"electron_mass_mₑ": 2.0, "electron_masses_by_direction_mₑ": {"at 18° from [101]": 1.5, "at 4° from the normal to the ac plane": 1.9, "at 6° from [10−1]": 3.1}, "electron_density_of_states_mass_mₑ": 2.9, "effective_density_of_conduction_states_at_300_K_per_cm3": 1.2e+20, "conduction_bottom_at": "near k = (0.35, 0.41, −0.02)", "distance_to_the_next_conduction_band_eV": 0.05, "hole_mass_mₑ": 3.0, "hole_masses_by_direction_mₑ": {"at 8° from [1−10]": 1.5, "at 14° from [011]": 4.6, "at 7° from [11−1]": 7.9}, "hole_density_of_states_mass_mₑ": 5.2, "effective_density_of_valence_states_at_300_K_per_cm3": 2.9e+20, "valence_top_at": "zone-boundary point k = (0.5, 0.5, 0)", "distance_to_the_next_valence_band_eV": 0.03}, "ground_state": {"method": "r²SCAN", "program": "dft", "energy_above_hull_meV_per_atom": 0, "magnetic_order": "none"}, "run_times": {"this_property": ["r²SCAN single point with band energies, 5 runs (19 atoms, 36 k-points): from 11 s (bands at 106 k-points) to 25 s (bands at 320 k-points) on 16 vCPUs (AMD EPYC), summing to 86 s.", "r²SCAN single point with band energies (19 atoms, 36 k-points, bands at 1 k-point): 13 s on 4 vCPUs (AMD EPYC).", "BoltzTraP2, band interpolation and Boltzmann transport (19 atoms, 6 bands, 620 irreducible k-points): 10 s on 4 vCPUs (AMD EPYC).", "Together these used 24 vCPU-minutes."]}}